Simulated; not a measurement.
{"formula": "CuSi2P3", "space_group": "Cc", "property": "point defect", "of": {"defect": "interstitial Si"}, "method": {"name": "HSE06 supercell at one k-point, with the atoms held where r²SCAN left them after a search in PBEsol, and corrected for its size", "program": "VASP 6.6.1, with our DFT code for the band gap and the permittivities, and pydefect 0.10.1 for the correction", "known_error": "This sort of defect wasn't checked systematically, but donors' levels deeper than 0.1 eV were 0.3 eV from measured ones on average, and anion vacancies' 0.5 eV."}, "notes": ["Charges from +4 to 0 were calculated, in a supercell of 48 atoms whose images lie 9.8 Å apart. There, at one mean-value k-point, away from Γ, VASP relaxed 19 defect structures with PBEsol, and then, with r²SCAN, the best at each charge that the defect held. A relaxation stops, often at its first step in the second functional, once it is predicted to gain under 4 meV more in the first or 8 meV in the second, and that gain is counted. One that runs out of steps may have up to 50 meV left. The size correction (after Kumagai and Oba) uses a static permittivity of 12.4 to 13.1 by axis, from our DFT code's perturbation theory with r²SCAN. That functional gives this crystal a direct gap of only 0.52 eV, so the permittivity is a rough one, from a coarse k-mesh that avoids the points of high symmetry.", "Each charge's spin was chosen at a k-point that splits degenerate levels, and in PBEsol unless another came close there, so a higher one may be the true one. Only its likeliest places were calculated, so a lower one may have been missed. Only the nearest neighbours are listed, so longer bonds may be left out."], "caution": "Some of these results are doubtful; see the notes after them.", "values": {"host_band_gap_eV": 0.98, "stable_charges": [2, 1, 0], "further_charges_may_be_stable": true, "transition_levels": [{"charges": "+2/+1", "above_valence_band_eV": null, "below_conduction_band_eV": null}, {"charges": "+1/0", "above_valence_band_eV": null, "below_conduction_band_eV": null}]}, "structure": {"cell": {"a": 6.383, "b": 11.104, "c": 6.389, "beta": 109.06}, "sites": [["Cu", "4a", 0, 0.0859, 0], ["Si", "4a", 0.0054, 0.249, 0.497], ["Si", "4a", 0.4834, 0.0824, 0.4958], ["P", "4a", 0.1176, 0.0832, 0.3729], ["P", "4a", 0.1245, 0.2526, 0.8769], ["P", "4a", 0.1267, 0.4183, 0.374]], "relaxed_in": "r²SCAN", "starting_structure": "a calculated one from the Alexandria database"}, "ground_state": {"method": "r²SCAN", "program": "our DFT code", "energy_above_hull_meV_per_atom": 0, "magnetic_order": "none"}, "notes_on_the_results": {"notes": ["VASP then ran HSE06 on three of the defect's structures and on the perfect cell, with the atoms held. Those are the states that were stable in r²SCAN or might become so, and the hybrid hasn't tested any other charge. The valence-band top is the perfect cell's highest level, moved by r²SCAN's step from its k-point to the true top, and the gap of 1.0 eV is HSE06's by our DFT code.", "A carrier is widely spread in the hybrid. In so small a cell its exchange with itself and the size correction then make its level too deep, so that isn't settled.", "As the Fermi level rises through the gap, the defect's charge goes from +2 to +1, then 0. (+2/+1) isn't settled, and came out 0.65 eV above the valence-band top and 0.33 eV below the conduction-band bottom. (+1/0) isn't settled, and came out 0.71 eV above the valence-band top and 0.27 eV below the conduction-band bottom. No negative state was found to be stable in the gap.", "Counting from the valence-band top, the study from r²SCAN's energies, in the same gap, has (+2/+1) at 0.70 eV; (+1/0) at 0.77 eV.", "At a charge of +2, it has 2 Cu at 2.23 to 2.27 Å, 3 P at 2.35 to 2.69 Å and 2 Si at 2.51 to 2.64 Å. At a charge of +1, with one unpaired electron and 43% of the atoms' spin on four Si and one P, it has 2 Cu at 2.25 Å, 3 P at 2.38 to 2.72 Å and 2 Si at 2.46 to 2.61 Å. At a charge of 0, it has 2 P at 2.20 to 2.41 Å, 1 Si at 2.24 Å and 2 Cu at 2.38 to 2.51 Å, and one P atom has moved 1.1 Å away from it.", "At a charge of +1 a carrier has a wide orbital, which in so small a cell gains up to 0.15 eV too much by exchange with itself, so it may be bound that much less.", "No run was made at a negative charge, since the search stops where PBEsol shows no level of the defect's own for more electrons, so such a state isn't ruled out.", "The remaining notes are on the crystal's structure and ground state.", "At its size, the gap in r²SCAN is typically 20 to 40% too narrow, by our tests, and can be under half the real one."]}, "run_times": {"this_property": ["Our DFT code, r²SCAN single point (12 atoms, 36 k-points): 8 s on 4 vCPUs (AMD EPYC).", "Our DFT code, HSE06 single point with band energies (12 atoms, 80 k-points, bands at 4 k-points): 1.9 min on 16 vCPUs (AMD EPYC).", "Our DFT code, r²SCAN single point with band energies (12 atoms, 100 k-points, bands at 4 k-points): 13 s on 4 vCPUs (AMD EPYC).", "Our DFT code, r²SCAN DFPT permittivity and Born charges with their ground state (12 atoms, 36 k-points): 66 s on 16 vCPUs (AMD EPYC).", "Our DFT code, r²SCAN DFPT Γ-point phonons with their ground state (12 atoms, 36 k-points): 7.7 min on 16 vCPUs (AMD EPYC).", "pydefect, finite-size charge corrections, 17 runs: 2 to 3 s each on 4 vCPUs, summing to 36 s.", "Its runs, timed or not, include those on the perfect crystal, and the semilocal search for the defect's structures."]}}